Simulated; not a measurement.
{"formula": "Hf2TiNi4As4", "space_group": "Pm", "property": "electric field gradients and quadrupole couplings", "method": {"name": "r²SCAN", "program": "our DFT code", "known_error": "In our tests on 74 crystals, 83 quadrupole couplings of various elements lay typically 10% from the measured ones, and within 25% four times in five, though small ones can be far off."}, "notes": ["The gradients are for atoms at rest. Vzz is the tensor's principal value of largest size. A coupling is the size of eQVzz/h, for the isotope's tabulated quadrupole moment Q (Stone, IAEA, INDC(NDS)-0833, 2021). A site's number counts its element's sites in the structure's order.", "Spin–orbit coupling is left out, which can move the gradients at and beside Hf. In our tests it moved some heavy elements' by next to nothing, and Bi's in Bi₂Se₃ by over half.", "The gradient at Ni1, Ni2, Ni3 and Ni4 is less sure than the known error says. In our repeats of gradients over 0.3 × 10²¹ V/m² that passed our other checks, our DFT code's and VASP's sizes differed by over a quarter at 17 of 48 sites of Ni and 12 of 44 of Ir, against 4% of all others."], "caution": "Some of these results are doubtful; see the notes after them.", "structure": {"cell": {"a": 6.276, "b": 3.747, "c": 7.155, "beta": 90.2}, "sites": [["Hf", "1a", 0, 0, 0], ["Hf", "1b", 0.0625, 0.5, 0.3786], ["Ti", "1a", 0.5089, 0, 0.8712], ["Ni", "1a", 0.3869, 0, 0.2502], ["Ni", "1a", 0.9101, 0, 0.6284], ["Ni", "1b", 0.1633, 0.5, 0.7482], ["Ni", "1b", 0.6838, 0.5, 0.1272], ["As", "1a", 0.3038, 0, 0.5725], ["As", "1a", 0.7572, 0, 0.3211], ["As", "1b", 0.3055, 0.5, 0.0603], ["As", "1b", 0.774, 0.5, 0.7904]], "relaxed_in": "r²SCAN", "starting_structure": "a calculated one from the Open Quantum Materials Database"}, "values": {"sites": {"Hf1": {"Vzz_1e21_V_per_m2": -9.46, "asymmetry": 0.01, "isotope": "177Hf", "quadrupole_coupling_size_MHz": 771, "highest_NQR_line_MHz": 165}, "Hf2": {"Vzz_1e21_V_per_m2": -14.5, "asymmetry": 0.95, "isotope": "177Hf", "quadrupole_coupling_size_MHz": 1178, "highest_NQR_line_MHz": 228}, "Ti": {"Vzz_1e21_V_per_m2": -1.8, "asymmetry": 0.86, "isotope": "49Ti", "quadrupole_coupling_size_MHz": 10.8, "highest_NQR_line_MHz": 2.12}, "Ni1": {"Vzz_1e21_V_per_m2": 1.08, "asymmetry": 0.73, "isotope": "61Ni", "quadrupole_coupling_size_MHz": 4.23, "highest_NQR_line_MHz": 2.29}, "Ni2": {"Vzz_1e21_V_per_m2": -1.55, "asymmetry": 0.32, "isotope": "61Ni", "quadrupole_coupling_size_MHz": 6.06, "highest_NQR_line_MHz": 3.08}, "Ni3": {"Vzz_1e21_V_per_m2": 3.42, "asymmetry": 0.18, "isotope": "61Ni", "quadrupole_coupling_size_MHz": 13.4, "highest_NQR_line_MHz": 6.73}, "Ni4": {"Vzz_1e21_V_per_m2": 1.89, "asymmetry": 0.57, "isotope": "61Ni", "quadrupole_coupling_size_MHz": 7.4, "highest_NQR_line_MHz": 3.89}, "As1": {"Vzz_1e21_V_per_m2": 13.0, "asymmetry": 0.84, "Vzz_axis": "at 43° to its shortest bond (to Ni)", "isotope": "75As", "quadrupole_coupling_size_MHz": 97.7, "highest_NQR_line_MHz": 54.2}, "As2": {"Vzz_1e21_V_per_m2": 1.84, "asymmetry": 0.43, "Vzz_axis": "at 59° to its shortest bond (to Ni)", "isotope": "75As", "quadrupole_coupling_size_MHz": 13.8, "highest_NQR_line_MHz": 7.12}, "As3": {"Vzz_1e21_V_per_m2": 4.19, "asymmetry": 0.35, "Vzz_axis": "towards a neighbouring Ni", "isotope": "75As", "quadrupole_coupling_size_MHz": 31.5, "highest_NQR_line_MHz": 16.1}, "As4": {"Vzz_1e21_V_per_m2": 10.3, "asymmetry": 0.22, "Vzz_axis": "towards a neighbouring Ni", "isotope": "75As", "quadrupole_coupling_size_MHz": 77.5, "highest_NQR_line_MHz": 39.1}}}, "ground_state": {"method": "r²SCAN", "program": "our DFT code", "energy_above_hull_meV_per_atom": 0, "magnetic_order": "none"}, "notes_on_the_results": {"notes": ["By Löwdin's projections, As1's p orbital along the axis of Vzz holds 1.20 electrons, and the two across it 1.33 each on average; As3's p orbital along the axis of Vzz holds 1.32 electrons, and the two across it 1.33 each on average; As4's p orbital along the axis of Vzz holds 1.24 electrons, and the two across it 1.33 each on average. These counts move charge from anions to cations, so they compare only between sites with like neighbours, and to about 0.03 electron. In our tests an imbalance of under 0.2 electron followed the gradient poorly.", "At Hf1, Hf2, Ti, Ni1, Ni2, Ni3 and Ni4, a coarser mesh of k-points may change the gradient by up to a quarter, or by 0.04 × 10²¹ V/m² where it is small.", "Where the asymmetry is near 1, Vzz's sign and axis say little."]}, "run_times": {"this_property": ["Our DFT code, r²SCAN single point with electric field gradients, 2 runs (11 atoms): 37 s (512 k-points) and 50 s (1,080 k-points) on 16 vCPUs (AMD EPYC).", "Our DFT code, r²SCAN single point (11 atoms, 512 k-points): 40 s on 16 vCPUs (AMD EPYC).", "Together these used 34 vCPU-minutes."]}}